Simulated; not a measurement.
{"step": "CH2NH* → CH2N* + H*", "face": "Al₃Sc(111)", "about": "Part of a network of reactions for the thermal atomic layer deposition of Al3Sc on itself. The slab was cut from the crystal at rev-vdW-DF2's lattice (a = 4.094 Å), and is 7.3 Å thick, with its lowest 50% of atoms held and Al and Sc outermost. In rev-vdW-DF2 it had the lowest surface energy of 9 endings of 5 low-index faces that aren't polar, each in its smallest cell, at chemical potentials midway between those of the film's equilibria with its two neighbouring solids. In rev-vdW-DF2's tests of this slab with Cl, CO and an adatom, a finer k-mesh than the energies' moved an energy of adsorption by up to 0.03 eV (2.3%), a wider cell (where the site was the same) by 0.04 eV (2.8%), and more held layers by 0.11 eV (7.6%), where the percentages are of those energies' mean size.", "method": "Plane-wave PAW DFT in our DFT code. rev-vdW-DF2 made the structures and vibrations, from starts that learned potentials proposed, and r²SCAN+rVV10, optB88-vdW and RPBE are single points on those structures. optB88-vdW is close kin to rev-vdW-DF2, so their agreement shows little, and RPBE has no dispersion, so it binds large fragments too weakly. A star marks what is adsorbed. Each fragment is alone in its cell on a clean face, where a film that grows is crowded and rough. Energies are electronic, with no zero-point energy unless they say so. The slab is Al48Sc16, with its lowest 32 atoms held, in a cell of 1.16 nm² by 22.5 Å, with a dipole correction. Its k-mesh is 2×2 shifted for structures and 3×3 shifted for energies, which are extrapolated from a Gaussian smearing of 0.2 eV. Each energy had a search for lower electronic states. rev-vdW-DF2's also tested for a magnet, and the other methods have spin only where it found one. Wavenumbers are with the slab held still, so by the reduced mass the stretch of a bond to one of its atoms is too low, by up to about half where that atom is much the lighter. Reactants and products are each at their lowest found, and apart, from runs that aren't among those timed here. Free molecules and solids were relaxed in rev-vdW-DF2 too, in cells and meshes of their own, and each method has one cutoff for them and the slab. Atoms count as bonded within 1.22 times the sum of their covalent radii plus 0.1 Å, and hollows of different stacking aren't told apart.", "search": "The learned potential PET-MAD began 18 scans and 40 guesses with the bonds half made, and refined the lowest, which it also tried at 24 other places. Another learned potential climbed from 32 copies of the lowest tops. DFT tried 3 of the lowest paths, and a lower one may exist. Moves between sites and conformers are taken to be faster than the step. One calculator jumped between all these structures, which is the likely cause of any warning on its trajectory's energy.", "known_errors": ["Against 15 barriers of small molecules on Ru, Rh, Ir and NiAl, derived from measurements (three are those of functionals that match molecular beams, one of them RPBE), the mean absolute error was 0.41 eV (46% of the mean size) in rev-vdW-DF2, 0.50 (55%) in r²SCAN+rVV10, 0.35 (39%) in optB88-vdW and 0.16 (18%) in RPBE. On average rev-vdW-DF2 put the 7 from the gas 0.56 eV (77%) too low, the 5 splittings on the surface 0.29 eV (31%) too low and the 3 recombinations 0.28 eV (22%) too high. In rev-vdW-DF2, 29 differences between them of over 0.2 eV (0.87 on average) were 58% off, and 86% had the right sign. So rev-vdW-DF2 missed our pass mark (0.2 eV and 25%, with differences under 50% off and 85% right in sign). RPBE met it. Trends between faces are barely tested. No measured case had a halogen, a precursor or a large ligand, or was on Mo or a silicide.", "A random 162 steps were searched again on PET-MAD alone, about three times as hard and from another seed. In rev-vdW-DF2 its top was over 0.1 eV lower (about 14% of a typical barrier) in 24, and that much higher in 11. Only 10 of the lower ones were converged saddles that lead to the products, and those were at most 0.5 eV lower.", "As a test of the program alone, VASP made r²SCAN+rVV10 single points on the same structures for 1099 steps of smaller fragments without spin. Its barriers differed from our DFT code's by a mean 0.004 eV (0.6% of their mean size), and by at most 0.03."], "outcome": "The top is a saddle that was converged on DFT's forces, with a negative curvature along its mode. DFT relaxations from its two sides gave the structures before and after it. Those could stop at 0.05 eV/Å, so either may be a shelf and no true minimum.", "top_above_the_reactants_eV": {"rev-vdW-DF2": 1.38, "r²SCAN+rVV10": 1.52, "optB88-vdW": 1.39, "RPBE": 1.39, "range": "0.14 eV, 10% of their mean size (0.14 eV without RPBE)"}, "top_above_the_free_molecule_eV": {"rev-vdW-DF2": -0.72, "r²SCAN+rVV10": -0.79, "optB88-vdW": -0.73, "RPBE": 0.09, "range": "0.88 eV, 151% of their mean size (0.07 eV without RPBE)", "signs": "differ, but only by RPBE's"}, "reaction_energy_eV": {"rev-vdW-DF2": 0.06, "r²SCAN+rVV10": 0.15, "optB88-vdW": 0.0, "RPBE": 0.11, "range": "0.15 eV, of values near zero (0.15 eV without RPBE)", "signs": "too near zero to tell"}, "rates": {"about": "By transition-state theory, at kT/h over the highest in free energy of the top and the two sides, with no tunnelling, diffusion or count of equivalent paths. Where two fragments meet, a constant is per site, and is to be multiplied by both coverages. The adsorbate's atoms vibrate harmonically on a rigid slab, with imaginary modes and those under 50 cm⁻¹ raised to that, which understates the entropy of what is loosely bound.", "°C": [200, 300, 400], "forward": {"rev-vdW-DF2_zero_point_change_to_the_top_eV": -0.18, "rev-vdW-DF2_prefactor_over_the_top_at_300_°C_per_s": "1.0e+13", "log10_rate_constant_per_s": {"rev-vdW-DF2": [0.1, 2.4, 4.0], "r²SCAN+rVV10": [-1.4, 1.2, 3.0], "optB88-vdW": [0.0, 2.4, 4.0], "RPBE": [0.0, 2.3, 4.0], "range": [1.5, 1.2, 1.0], "range_without_RPBE": [1.5, 1.2, 1.0]}}, "backward": {"rev-vdW-DF2_zero_point_change_to_the_top_eV": -0.02, "rev-vdW-DF2_prefactor_over_the_top_at_300_°C_per_s": "5.4e+12", "log10_rate_constant_per_s": {"rev-vdW-DF2": [-1.2, 1.3, 3.0], "r²SCAN+rVV10": [-1.6, 0.9, 2.7], "optB88-vdW": [-1.9, 0.7, 2.5], "RPBE": [-0.8, 1.6, 3.3], "range": [1.1, 0.9, 0.8], "range_without_RPBE": [0.7, 0.6, 0.5]}}, "from_the_gas": {"about": "Of an ideal gas that is trapped at every collision, and then either leaves or takes this step, on 15 sites a nm².", "collisions_per_site_and_s_at_10_Pa": [15000.0, 14000.0, 13000.0], "log10_chance_per_collision": {"rev-vdW-DF2": [0.0, 0.0, 0.0], "r²SCAN+rVV10": [0.0, 0.0, 0.0], "optB88-vdW": [0.0, 0.0, 0.0], "RPBE": [-4.2, -4.2, -4.1], "range": [4.2, 4.2, 4.1], "range_without_RPBE": [0.0, 0.0, 0.0]}}}, "in_rev-vdW-DF2": {"apart": {"CH2NH*": "C to 1 Al and 1 Sc; N to 1 Al and 1 Sc", "CH2N*": "C to 1 Sc; N to 2 Al and 1 Sc", "H*": "H to 2 Al and 1 Sc"}, "along_the_path": {"before": {"eV_against_the_top_on_the_structures_mesh": -1.31, "parting_N4–H5_Å": 1.02, "bonded": "C to 1 Al and 1 Sc; N to 1 Al and 1 Sc"}, "top": {"eV_against_the_top_on_the_structures_mesh": 0.0, "parting_N4–H5_Å": 1.41, "bonded": "C to 1 Al; N to 2 Al and 1 Sc; H to 1 Sc"}, "after": {"eV_against_the_top_on_the_structures_mesh": -1.18, "parting_N4–H5_Å": 3.07, "bonded": "C to 1 Al; N to 2 Al and 1 Sc; H to 2 Al and 1 Sc"}}, "at_the_top": {"bonds_to_the_slab_Å": {"C1–Al(s)": [2.15], "N4–Al(s)": [1.94, 2.25], "N4–Sc(s)": [2.1], "H5–Sc(s)": [2.04]}, "own_bonds_Å": {"C1–H2": 1.1, "C1–H3": 1.1, "C1–N4": 1.4}, "bader_charge_e": -1.7, "bader_charges_e": {"C1": -0.04, "H2": 0.03, "H3": 0.02, "N4": -1.55, "H5": -0.16}, "work_function_eV": {"clean": 4.43, "with_it": 4.26}, "d_band_centre_of_the_bonded_atoms_when_clean_eV": 1.95, "largest_move_of_a_slab_atom_Å": 0.2, "wavenumbers_cm-1": "1316i 176 227 321 401 416 606 773 847 1110 1138 1230 1435 2949 3029", "structure_Å": "C1 0.00 0.00 2.05; H2 0.25 -0.89 2.64; H3 -0.54 0.78 2.60; N4 0.94 0.40 1.09; H5 2.29 0.76 1.27; Al(s) -0.74 -0.79 0.18; Sc(s) 2.22 -0.68 -0.18; Al(s) 0.69 1.93 -0.07"}}, "notes": ["No barrier was sought between the gas and its adsorbed state."], "run_times": ["a search for a fragment's poses with the learned potential PET-MAD (69 atoms): 231 s on 16 vCPUs (AMD EPYC).", "a search for a step's saddles with the learned potential PET-MAD (69 atoms): 862 s on 16 vCPUs (AMD EPYC).", "rev-vdW-DF2 search for a saddle and its ends in our DFT code, with the learned potential PET-MAD choosing the steps (69 atoms): 788 s on 16 vCPUs (AMD EPYC).", "rev-vdW-DF2 relaxation of a slab in our DFT code (64 atoms): 17 s on 16 vCPUs (AMD EPYC).", "rev-vdW-DF2 single point on a slab in our DFT code, with a search for lower electronic states, 3 runs (64 to 69 atoms): 12 to 161 s each on 16 vCPUs (AMD EPYC).", "r²SCAN+rVV10 single point on a slab in our DFT code, with a search for lower electronic states, 2 runs (64 to 69 atoms): 69 to 113 s each on 16 vCPUs (AMD EPYC).", "optB88-vdW single point on a slab in our DFT code, with a search for lower electronic states, 2 runs (64 to 69 atoms): 29 to 30 s each on 16 vCPUs (AMD EPYC).", "RPBE single point on a slab in our DFT code, with a search for lower electronic states, 2 runs (64 to 69 atoms): 21 to 25 s each on 16 vCPUs (AMD EPYC).", "searches for saddles and their ends with a learned potential, and not DFT (69 atoms): 20 s on one shared H100.", "rev-vdW-DF2 force constants of an adsorbate by finite differences in our DFT code (69 atoms): 405 s on 16 vCPUs (AMD EPYC)."]}